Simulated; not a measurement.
{"formula": "TlHgZrF7", "space_group": "Cmcm", "property": "effective masses", "method": {"name": "r²SCAN without spin–orbit coupling or phonons, as the bare bands' conductivity masses, averaged over each edge's carriers at 300 K", "program": "The DFT code and BoltzTraP2 26.3.1", "known_error": "We have no test on bands as narrow as its holes', whose masses depend strongly on the functional, and whose real carriers often hop as small polarons, while in our tests the electrons' masses of 12 semiconductors were 8% off HSE06's."}, "notes": ["A carrier's mass is the harmonic mean over directions.", "The distance to the next band is the least at one k-point, among the states within 0.1 eV of the edge.", "Spin–orbit coupling on its heavy atoms can change the masses markedly.", "Coordinates of k are in the reciprocal axes of the conventional cell.", "The remaining notes are on the crystal's structure and ground state.", "The gap of a halide in r²SCAN is typically 25 to 35% too narrow, by our tests.", "With spin–orbit coupling a gap in r²SCAN is usually too narrow, so it needn't be nearer the real one than the gap without."], "values": {"electron_mass_mₑ": 0.85, "electron_masses_by_direction_mₑ": {"along a": 0.73, "along b": 0.85, "along c": 1.0}, "electron_density_of_states_mass_mₑ": 0.82, "effective_density_of_conduction_states_at_300_K_per_cm3": 1.8e+19, "conduction_bottom_at": "Γ", "distance_to_the_next_conduction_band_eV": 0.11, "hole_mass_mₑ": 5.6, "hole_masses_by_direction_mₑ": {"along b": 2.6, "along a": 13, "along c": 15}, "hole_density_of_states_mass_mₑ": 8.2, "effective_density_of_valence_states_at_300_K_per_cm3": 5.9e+20, "valence_top_at": "near k = (0.18, 1, 0)", "distance_to_the_next_valence_band_eV": 0.0}, "structure": {"cell": {"a": 6.909, "b": 11.154, "c": 8.723}, "sites": [["Tl", "4a", 0, 0, 0], ["Hg", "4c", 0, 0.3101, 0.25], ["Zr", "4c", 0, 0.697, 0.25], ["F", "4c", 0, 0.5149, 0.25], ["F", "8f", 0, 0.2881, 0.5204], ["F", "8g", 0.1759, 0.8535, 0.25], ["F", "8g", 0.2084, 0.1436, 0.25]], "relaxed_in": "r²SCAN", "starting_structure": "a calculated one from the Open Quantum Materials Database"}, "ground_state": {"method": "r²SCAN", "program": "dft", "energy_above_hull_meV_per_atom": 14, "magnetic_order": "none"}, "notes_on_the_results": {"notes": ["The valence band comes within 0.02 eV of its top at the zone-boundary point k = (0, 1, 0) too."]}, "run_times": {"this_property": ["r²SCAN single point with band energies, 5 runs (20 atoms, 36 k-points): from 8 s (bands at 36 k-points) to 33 s (bands at 320 k-points) on 16 vCPUs (Intel Xeon), summing to 1.8 min.", "r²SCAN single point with band energies (20 atoms, 36 k-points, bands at 1 k-point): 22 s on 4 vCPUs (Intel Xeon).", "BoltzTraP2, band interpolation and Boltzmann transport (20 atoms, 8 bands, 380 irreducible k-points): 6 s on 4 vCPUs (AMD EPYC).", "Together these used 30 vCPU-minutes."]}}